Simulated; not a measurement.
{"material": "amorphous W₆₄Mo₃₆", "family": "amorphous metals", "design": {"base": "W", "second": "Mo", "second_percent": 36, "third": null, "third_percent": 0, "fourth": null, "fourth_percent": 0}, "nominal_atomic_percent": {"Mo": 36.0, "W": 64.0}, "method": "One cell of this glass, which learned potentials quenched from the melt and DFT then relaxed. One cell's values scatter about the glass's. So fast a quench leaves more disorder than a real glass has, and the composition may really crystallise or unmix. VASP then calculated the cells in r²SCAN at one k-point, without spin. A cell counts as relaxed if no force is over 0.15 eV/Å. For the moduli, our DFT code relaxed the atoms of this cell further, to a tolerance of 0.01 eV/Å, in r²SCAN at one k-point, at VASP's volume and with spin treated as in VASP. No atom moved by more than 0.04 Å. Our DFT code then relaxed the atoms again under each of six strains, at ±1%. A cell gives no moduli if an atom then moves by over 0.15 Å. One k-point is coarse for a metal, so a finer mesh could move the moduli either way. The moduli are Voigt's averages, an upper bound. Neighbours are counted within the mean of their solid-angle shells, and their means are over the atoms. The mean bond length averages each kind of bond's median. The formation energy is from the elements' crystals and molecules, whose runs had their own cutoff and k-meshes, with no correction.", "check_against_measurements": {"summary": "Against measurements on amorphous metals, this method's mean error, and its root-mean-square error in a change, were: density 3% high and 9% (31 cases); Young's modulus 9% low and 17% (58 cases, and 2 with no value). Over amorphous materials of all sorts, they were 1% high and 2% for 50 bond lengths, and 1% high and 13% for 53 coordination numbers. No formation energy or thermal conductivity was compared. Magnetisations were compared almost only for alloys rich in Fe, Co and Ni. The spins start parallel, so a dilute alloy can keep a moment here and really be no ferromagnet, as Co₄₅Y₅₅ did, with 0.12 T. Moduli for which DFT relaxed the atoms under strain, as here, weren't compared with measurements. In those that were, a learned potential proposed how the atoms shift, which relaxes them less fully, and so gives stiffer values. So this record's method is probably further below measured moduli, on average, than that comparison shows.", "properties": {"density": {"bar": "missed, with an error in a change of 9%, against a bar of 5.5% and 80% for predicting no change", "least_change_taken_as_resolved": "10%"}, "Young's modulus": {"bar": "unchecked", "least_change_taken_as_resolved": "22%"}}}, "atoms_in_the_cell": {"Mo": 36, "W": 64}, "density_g_per_cm3": 15.42, "youngs_modulus_gpa": 179.996, "mean_coordination": 12.9, "mean_bond_length_angstrom": 2.893, "formation_energy_ev_per_atom": 0.415, "bulk_modulus_gpa": 265.53, "shear_modulus_gpa": 64.886, "failures": [], "structure_from_the_learned_potential": {"cubic_cell_side_angstrom": 11.788, "positions_angstrom": {"Mo": [[1.51, 5.162, 2.22], [9.825, 8.471, 10.375], [3.444, 10.591, 2.735], [7.906, 6.667, 3.793], [9.391, 3.609, 6.701], [10.017, 6.337, 8.021], [4.665, 5.259, 0.915], [6.861, 2.287, 9.183], [10.181, 6.139, 5.299], [10.997, 1.521, 5.988], [4.217, 11.406, 0.167], [10.001, 3.739, 9.559], [5.309, 9.542, 8.25], [0.437, 11.312, 3.513], [1.116, 8.664, 10.948], [2.033, 9.137, 4.539], [3.252, 9.954, 9.91], [6.377, 10.28, 1.66], [7.192, 3.943, 11.151], [4.972, 8.513, 3.639], [9.391, 3.212, 0.908], [7.471, 10.345, 6.583], [1.812, 2.165, 7.189], [10.181, 10.673, 7.874], [6.229, 11.373, 4.086], [3.763, 8.872, 0.89], [7.505, 5.008, 8.781], [3.396, 6.687, 2.889], [8.343, 3.93, 3.9], [1.514, 10.946, 0.336], [7.683, 5.719, 6.319], [3.593, 7.123, 5.816], [8.603, 10.766, 0.174], [4.624, 4.813, 9.911], [9.406, 5.888, 11.08], [5.524, 5.214, 3.92]], "W": [[8.914, 8.276, 6.074], [7.927, 8.006, 8.552], [0.841, 11.391, 6.319], [2.401, 4.797, 5.039], [10.75, 10.967, 10.437], [11.616, 4.565, 11.769], [10.994, 9.667, 1.049], [6.202, 7.805, 5.978], [8.774, 1.116, 7.717], [5.988, 7.523, 1.527], [0.112, 1.84, 11.145], [0.157, 8.861, 8.501], [3.43, 0.129, 7.589], [6.693, 0.785, 11.623], [11.476, 4.168, 4.564], [4.438, 7.543, 10.74], [6.996, 6.77, 10.891], [9.18, 10.852, 2.787], [0.251, 2.83, 2.057], [10.22, 5.433, 2.42], [9.868, 10.885, 5.279], [11.32, 1.617, 8.555], [1.357, 2.196, 4.432], [7.765, 11.025, 9.242], [7.885, 1.202, 2.186], [5.198, 0.182, 9.565], [7.55, 9.151, 3.895], [11.487, 8.857, 5.811], [5.918, 2.288, 4.2], [3.982, 2.803, 5.812], [2.748, 7.394, 8.769], [2.405, 3.594, 0.292], [11.397, 7.088, 0.748], [1.391, 3.658, 9.642], [2.73, 4.901, 7.818], [10.757, 0.534, 1.231], [3.556, 3.29, 2.905], [2.407, 9.436, 7.117], [1.143, 11.341, 9.076], [10.396, 8.413, 3.42], [4.312, 2.657, 8.491], [4.656, 2.467, 11.506], [0.049, 4.229, 7.263], [5.921, 0.627, 6.788], [6.836, 3.135, 6.52], [5.459, 6.861, 8.347], [9.124, 1.474, 10.754], [10.158, 1.891, 3.585], [7.629, 5.44, 1.509], [2.671, 1.234, 10.267], [6.341, 3.26, 1.754], [1.423, 8.525, 2.042], [2.306, 1.216, 1.631], [4.595, 10.067, 5.68], [8.195, 1.14, 5.063], [0.248, 6.218, 9.616], [3.38, 0.527, 4.662], [2.217, 6.188, 11.459], [6.316, 9.489, 10.903], [8.678, 8.081, 1.253], [5.057, 5.059, 6.653], [0.733, 6.748, 4.054], [1.013, 6.767, 6.739], [5.001, 0.993, 2.164]]}}, "structure_relaxed_by_dft": {"cubic_cell_side_angstrom": 11.79, "positions_angstrom": {"Mo": [[1.516, 5.172, 2.177], [9.895, 8.436, 10.437], [3.438, 10.561, 2.75], [7.885, 6.659, 3.81], [9.319, 3.586, 6.789], [10.025, 6.297, 8.065], [4.569, 5.303, 0.92], [6.997, 2.328, 9.061], [10.169, 6.15, 5.374], [10.943, 1.519, 5.972], [4.179, 11.423, 0.11], [10.091, 3.713, 9.662], [5.316, 9.606, 8.244], [0.396, 11.188, 3.6], [1.195, 8.566, 10.961], [1.999, 9.172, 4.522], [3.218, 9.914, 9.873], [6.288, 10.301, 1.572], [7.281, 3.945, 11.116], [4.957, 8.512, 3.618], [9.4, 3.18, 0.941], [7.448, 10.416, 6.544], [1.802, 2.131, 7.231], [10.212, 10.674, 7.861], [6.157, 11.385, 3.968], [3.753, 8.858, 0.894], [7.666, 5.111, 8.754], [3.338, 6.681, 2.928], [8.374, 3.971, 3.911], [1.491, 10.903, 0.365], [7.665, 5.794, 6.295], [3.597, 7.162, 5.826], [8.578, 10.753, 0.176], [4.692, 4.969, 9.791], [9.436, 5.851, 11.126], [5.508, 5.224, 4.01]], "W": [[8.935, 8.332, 6.042], [8.112, 8.211, 8.553], [0.809, 11.417, 6.358], [2.356, 4.858, 5.098], [10.736, 11.009, 10.434], [11.703, 4.512, 0.025], [10.984, 9.634, 1.023], [6.179, 7.875, 5.989], [8.775, 1.077, 7.616], [6.006, 7.478, 1.494], [0.207, 1.822, 11.225], [0.178, 8.834, 8.553], [3.456, 0.149, 7.62], [6.699, 0.81, 11.589], [11.462, 4.168, 4.544], [4.408, 7.507, 10.717], [7.022, 6.738, 10.94], [9.12, 10.864, 2.744], [0.252, 2.868, 2.096], [10.205, 5.426, 2.436], [9.834, 10.875, 5.231], [11.304, 1.631, 8.586], [1.317, 2.201, 4.565], [7.816, 11.026, 9.26], [7.802, 1.23, 2.154], [5.3, 0.162, 9.485], [7.52, 9.169, 3.85], [11.519, 8.873, 5.811], [5.835, 2.309, 4.113], [3.981, 2.851, 5.865], [2.802, 7.28, 8.676], [2.661, 3.379, 0.493], [11.42, 7.045, 0.753], [1.496, 3.536, 9.764], [2.596, 4.793, 7.818], [10.745, 0.516, 1.211], [3.463, 3.331, 3.112], [2.389, 9.423, 7.145], [1.163, 11.357, 9.084], [10.378, 8.407, 3.413], [4.383, 2.673, 8.448], [4.894, 2.639, 11.037], [11.775, 4.172, 7.28], [5.861, 0.7, 6.601], [6.761, 3.235, 6.44], [5.83, 7.079, 8.456], [9.133, 1.474, 10.748], [10.121, 1.856, 3.563], [7.602, 5.395, 1.527], [2.778, 1.18, 10.304], [6.204, 3.279, 1.676], [1.412, 8.518, 2.04], [2.105, 1.026, 1.938], [4.587, 10.073, 5.676], [8.104, 1.155, 5.003], [0.326, 6.136, 9.617], [3.288, 0.478, 4.722], [2.264, 6.056, 11.401], [6.322, 9.442, 10.829], [8.659, 8.134, 1.268], [4.985, 5.196, 6.832], [0.668, 6.742, 4.079], [0.958, 6.739, 6.795], [4.836, 1.1, 2.058]]}}, "run_times": ["tight r²SCAN relaxation in our DFT code, 5 runs (100 atoms): 44 to 97 s each on 16 vCPUs (AMD EPYC, Intel Xeon).", "r²SCAN relaxations in our DFT code at a strain of each sign, 28 runs (100 atoms): 62 to 164 s each on 16 vCPUs (AMD EPYC, Intel Xeon)."]}